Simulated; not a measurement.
{"formula": "Cd(CH4N2S)2(SCN)2·2H2O", "space_group": "P-1", "property": "point defect", "of": {"defect": "O vacancy"}, "method": {"name": "DD-RSH-CAM supercell at one k-point, with the atoms held where r²SCAN+rVV10 left them after a search in PBEsol, and corrected for its size", "program": "VASP 6.6.1, with our DFT code for the band gap and the permittivities, and pydefect 0.10.1 for the correction", "known_error": "Seven anion vacancies' levels were 0.2 eV from measured ones on average."}, "notes": ["Charges from +2 to 0 were calculated, in a supercell of 116 atoms whose images lie 10.3 Å apart. There, at one mean-value k-point, away from Γ, VASP relaxed eight defect structures with PBEsol, and then, with r²SCAN+rVV10, the best at each charge that the defect held. A relaxation stops, often at its first step in the second functional, once it is predicted to gain under 4 meV more in the first or 8 meV in the second, and that gain is counted. One that runs out of steps may have up to 50 meV left. The size correction (after Kumagai and Oba) uses a static permittivity of 4.7 to 6.5 by axis.", "VASP then ran DD-RSH-CAM on four of the defect's structures and on the perfect cell, with the atoms held. Those are the states that were stable in r²SCAN or might become so, and the hybrid hasn't tested any other charge. The valence-band top is the perfect cell's highest level, moved by r²SCAN's step from its k-point to the true top, and the gap of 6.5 eV is DD-RSH-CAM's by our DFT code. DD-RSH-CAM's share of exact exchange falls from 100% at short range to 32% at long range, which is the inverse of the crystal's electronic permittivity, and is half way between at 0.4 Å.", "Only the nearest neighbours are listed, so longer bonds may be left out.", "The remaining notes are on the crystal's structure and ground state.", "The gap in r²SCAN+rVV10 is typically 20 to 30% too narrow, by our tests."], "caution": "Some of these results are doubtful; see the notes after them.", "values": {"host_band_gap_eV": 6.47, "stable_charges": [2, 0], "further_charges_may_be_stable": true, "transition_levels": [{"charges": "+2/0", "above_valence_band_eV": 1.74, "below_conduction_band_eV": 4.72}]}, "structure": {"cell": {"a": 5.76, "b": 7.15, "c": 8.66, "alpha": 75.14, "beta": 77.95, "gamma": 89.74}, "sites": [["Cd", "1a", 0, 0, 0], ["C", "2i", 0.0767, 0.2039, 0.5646], ["C", "2i", 0.4949, 0.2272, 0.0258], ["O", "2i", 0.3088, 0.5721, 0.6831], ["N", "2i", 0.1527, 0.8458, 0.4002], ["N", "2i", 0.1701, 0.3281, 0.4224], ["N", "2i", 0.3062, 0.1471, 0.0765], ["H", "2i", 0.0651, 0.3797, 0.3423], ["H", "2i", 0.2255, 0.9452, 0.2947], ["H", "2i", 0.2567, 0.7861, 0.4793], ["H", "2i", 0.2858, 0.593, 0.7922], ["H", "2i", 0.3061, 0.4312, 0.6999], ["H", "2i", 0.3475, 0.3639, 0.39], ["S", "2i", 0.2424, 0.6621, 0.0414], ["S", "2i", 0.2591, 0.1133, 0.6981]], "relaxed_in": "r²SCAN+rVV10", "starting_structure": "a measured one from the Crystallography Open Database"}, "ground_state": {"method": "r²SCAN+rVV10", "program": "our DFT code", "energy_above_hull_meV_per_atom": 88, "magnetic_order": "none"}, "notes_on_the_results": {"notes": ["As the Fermi level rises through the gap, the defect's charge goes from +2 to 0. (+2/0) lies 1.74 eV above the valence-band top and 4.72 eV below the conduction-band bottom. It takes more than one electron at once (negative U), and there the charge +1 lies 0.70 eV higher. No negative state was found to be stable in the gap.", "Counting from the valence-band top, the study from r²SCAN+rVV10's energies, in HSE06's gap of 4.7 eV, has (+2/0) at 0.63 eV. That puts (+2/0) 4.10 eV below HSE06's conduction-band bottom.", "At a charge of +2, one H atom nearby moves 1.8 Å away from the site, and then has 1 S at 1.36 Å, while one other H atom moves 1.4 Å away from the site. At a charge of 0, its 2 nearest H (at first 0.98 Å away) move about 0.55 Å inwards.", "At a charge of +2, DD-RSH-CAM leaves a force of 1.4 eV/Å, net of any in the perfect cell, on an atom, so that state might gain up to some tenths of an eV by relaxing.", "No run was made at a negative charge, since the search stops where PBEsol shows no level of the defect's own for more electrons, so such a state isn't ruled out.", "The study in r²SCAN has these doubts, which the hybrid hasn't tested. With the Fermi level at the conduction-band bottom, S on O's site and a distant vacancy of S together cost 1.7 eV less, so there this vacancy may turn into such a pair.", "In the study in r²SCAN, the last hole at a charge of +2 is bound hardly more deeply, if at all, than one that traps itself in the perfect crystal, which gains 0.56 eV with its self-interaction avoided. So it may belong or pass to the host, and that charge may not be stable. In our tests on nine oxides of Zn, Cd or main-group metals, DD-RSH-CAM's gap was always wider than the measured one, by 0.7 eV on average. So this gap may be too wide, and levels may lie nearer one edge or both than is given.", "The remaining notes are on the crystal's structure and ground state.", "Its volume ends 5% smaller than in the measured structure from which it began. The calculation leaves out thermal and zero-point expansion."]}, "run_times": {"this_property": ["Our DFT code, r²SCAN DFPT permittivity and Born charges with their ground state (29 atoms, 36 k-points, further k-points of its own for the field's response): 16 s on 16 vCPUs (AMD EPYC).", "Our DFT code, RPA@r²SCAN dielectric matrix at one q-point with its ground state (29 atoms, 2 k-points, 1,405 empty bands, 150 eV screening cutoff): 33 s on 16 vCPUs (Intel Xeon).", "Our DFT code, DD-RSH-CAM single point (29 atoms, 18 k-points): 73 s on 16 vCPUs (Intel Xeon).", "Our DFT code, DD-RSH-CAM's screened stand-in single point with band energies (29 atoms, 18 k-points, bands at 5 k-points): 3.0 min on 16 vCPUs (Intel Xeon).", "Our DFT code, r²SCAN single point, 2 runs (29 atoms): 7 s (36 k-points) and 13 s (128 k-points) on 16 vCPUs (AMD EPYC).", "Our DFT code, r²SCAN single point with band energies, 4 runs (29 atoms, 36 k-points): from 8 s (bands at 45 k-points) to 11 s (bands at 71 k-points) on 16 vCPUs (AMD EPYC), summing to 38 s.", "Our DFT code, HSE06 single point with band energies (29 atoms, 18 k-points, bands at 5 k-points): 1.9 min on 16 vCPUs (AMD EPYC).", "Our DFT code, r²SCAN single point with band energies (29 atoms, 60 k-points, bands at 4 k-points): 8 s on 16 vCPUs (AMD EPYC).", "Our DFT code, r²SCAN DFPT Γ-point phonons, permittivity and Born charges with their ground state (29 atoms, 36 k-points, further k-points of its own for the field's response): 68 s on 16 vCPUs (AMD EPYC).", "pydefect, finite-size charge corrections, 15 runs: 2 to 11 s each on 4 vCPUs, summing to 50 s.", "Its runs, timed or not, include those on the perfect crystal, and the semilocal search for the defect's structures."]}}